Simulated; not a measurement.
{"material": "amorphous Sm₀.₉Al₀.₁O₁.₅ on GaN", "family": "amorphous insulators on GaN and silicon carbide", "design": {"channel": "GaN", "host": "Sm", "guest": "Al", "share": 0.1, "nitrogen": 0}, "what": "one cell of amorphous Sm₀.₉Al₀.₁O₁.₅", "formula": "Al4Sm36O60", "method": "Quenched from the melt with the learned potential PET-MAD, which also gave the vibrations, and relaxed with its cell in r²SCAN (our DFT code). The gap with vibrations is from one snapshot, so its difference from the gap at rest is noisy. A gap is at Γ. It passes over one filled level for every 20 anions, and up to as many empty ones that are spread over fewer than ten atoms. The optical permittivity is from r²SCAN in VASP.", "check_against_measurements": {"summary": "Barriers for holes were compared with 18 photoemission values from three groups, mostly of simple oxides on GaN. A change of insulator within one group's values was 0.63 eV off, against 1.03 eV for predicting no change, but among the metal oxides alone it was hardly better than predicting no change. Barriers for electrons failed the same check (1.6 eV off, no better than no change), and oxynitrides, the interface's own dipole and the other properties are unchecked.", "properties": {"barrier for holes": {"bar": "missed, with an error in a change of 0.63 eV, where 0.5 was allowed and predicting no change gives 1.03", "least_change_taken_as_resolved": "0.65 eV"}}, "failed": {"barrier for electrons": "an error in a change of 1.63 eV, against a bar of 0.50 and 1.60 for predicting no change"}}, "known_limit": "Against 12 measured cases on GaN and SiC, ten of this method's conduction edges were within about 0.8 eV, as often high as low. MgO's was about 3 eV too low, and that of an oxide of Al and Ti 1.5 eV too high. So a change in the barrier for electrons between insulators was no better than predicting none. Where our DFT code holds a lanthanide's 4f shell in the core, it uses pslibrary's PAW files with an added f projector. That projector was set by agreement with VASP, so a repeat in VASP isn't wholly independent.", "caveats": ["The learned potential treated Sm as Y. DFT has Sm with its 4f shell in the core, so the edges leave out any 4f levels.", "By our own rule, a cell is partly crystallised if its cations' strongest Bragg peak is over half a perfect crystal's. Glassy ones have 0.15 to 0.4 of it, and some lie between.", "The hybrid's gaps of these glasses can miss those of real films by about 2 eV either way. Silica's is 9.9 eV against a measured 8.9 (Afanas'ev and Stesmans, 2000), and MgO's barriers on GaN are 2.3 eV for holes and 0.1 for electrons, against a measured 1.2 and 2.8 (Supardan and colleagues, 2019)."], "quench_ps": 13.8, "partly_crystallised": false, "density_g_cm3": 6.741, "optical_permittivity_zz": 3.883, "gap_ev": {"r2scan": 3.656, "hse06": 4.629, "dielectric_dependent_pbe0": 5.426, "dielectric_dependent_pbe0_with_vibrations": 5.35}, "cations": {"Al": {"anions_around": 4.0, "median_bond_angstrom": 1.764}, "Sm": {"anions_around": 6.306, "median_bond_angstrom": 2.353}}, "largest_force_left_ev_angstrom": 0.028, "structure_from_learned_potential": {"lattice_angstrom": [[11.528, 0.0, 0.0], [0.0, 11.528, 0.0], [0.0, 0.0, 11.528]], "sites_fractional": [["Al", 0.7884, 0.6917, 0.335], ["O", 0.9939, 0.033, 0.1795], ["O", 0.2533, 0.2338, 0.823], ["Sm", 0.5991, 0.0563, 0.0455], ["Sm", 0.9823, 0.8353, 0.1408], ["Sm", 0.5012, 0.5462, 0.2492], ["Sm", 0.1185, 0.5629, 0.9687], ["Sm", 0.5789, 0.3765, 0.569], ["O", 0.0726, 0.7272, 0.293], ["O", 0.2155, 0.3516, 0.4548], ["O", 0.1308, 0.5491, 0.153], ["Sm", 0.8429, 0.0263, 0.3046], ["O", 0.4016, 0.686, 0.5381], ["Sm", 0.4509, 0.7117, 0.9897], ["O", 0.1746, 0.8738, 0.1253], ["Sm", 0.2436, 0.3915, 0.153], ["Sm", 0.5744, 0.0399, 0.4757], ["O", 0.3034, 0.5475, 0.3013], ["Sm", 0.8963, 0.0415, 0.8608], ["Sm", 0.9101, 0.7421, 0.8503], ["O", 0.5497, 0.694, 0.8209], ["O", 0.9472, 0.9416, 0.459], ["Sm", 0.8178, 0.95, 0.6072], ["O", 0.9847, 0.8919, 0.9535], ["Sm", 0.0661, 0.5325, 0.6841], ["Sm", 0.2457, 0.7049, 0.1998], ["O", 0.7387, 0.1324, 0.9361], ["O", 0.5204, 0.0558, 0.8504], ["Sm", 0.821, 0.5248, 0.0994], ["Sm", 0.5965, 0.875, 0.8085], ["Al", 0.1537, 0.1885, 0.9284], ["O", 0.6736, 0.0076, 0.2152], ["Sm", 0.594, 0.8369, 0.2239], ["O", 0.6701, 0.4429, 0.1915], ["Sm", 0.8975, 0.3673, 0.8486], ["Sm", 0.3409, 0.0625, 0.789], ["O", 0.2587, 0.6995, 0.0002], ["Sm", 0.0461, 0.522, 0.3184], ["O", 0.4219, 0.3499, 0.1818], ["O", 0.0156, 0.5775, 0.5028], ["Sm", 0.1757, 0.8567, 0.9258], ["O", 0.7858, 0.878, 0.7967], ["O", 0.1667, 0.2243, 0.0789], ["O", 0.8511, 0.5843, 0.7524], ["O", 0.4994, 0.1892, 0.3637], ["Sm", 0.2806, 0.743, 0.6671], ["Sm", 0.579, 0.7327, 0.5119], ["O", 0.4345, 0.7306, 0.1852], ["O", 0.0703, 0.334, 0.2695], ["O", 0.1584, 0.8289, 0.5562], ["O", 0.3924, 0.368, 0.6131], ["O", 0.3331, 0.8667, 0.8038], ["Sm", 0.8603, 0.2398, 0.5631], ["O", 0.5261, 0.5582, 0.0508], ["O", 0.6375, 0.6715, 0.3239], ["Sm", 0.6486, 0.5313, 0.7983], ["Sm", 0.35, 0.2167, 0.5015], ["O", 0.9919, 0.9854, 0.6993], ["O", 0.9446, 0.402, 0.0451], ["O", 0.7509, 0.3658, 0.4685], ["O", 0.7536, 0.0829, 0.4688], ["O", 0.84, 0.2128, 0.2573], ["O", 0.0719, 0.4372, 0.8394], ["O", 0.4023, 0.0841, 0.1432], ["O", 0.868, 0.5705, 0.2876], ["O", 0.2839, 0.0768, 0.6078], ["Sm", 0.972, 0.2339, 0.1276], ["O", 0.7364, 0.448, 0.9447], ["Sm", 0.1058, 0.0189, 0.5567], ["Al", 0.4607, 0.2034, 0.2147], ["O", 0.2525, 0.5503, 0.6776], ["Sm", 0.5675, 0.3809, 0.0308], ["O", 0.594, 0.2219, 0.1375], ["Sm", 0.3333, 0.5065, 0.49], ["O", 0.9437, 0.3872, 0.6459], ["O", 0.7227, 0.3558, 0.7116], ["O", 0.503, 0.4506, 0.4147], ["Sm", 0.3274, 0.4022, 0.7978], ["O", 0.0932, 0.7017, 0.8051], ["O", 0.819, 0.8171, 0.2515], ["Sm", 0.8212, 0.526, 0.5656], ["O", 0.5364, 0.1794, 0.6082], ["O", 0.0242, 0.1839, 0.4839], ["O", 0.9994, 0.1972, 0.913], ["O", 0.6369, 0.5607, 0.6075], ["Sm", 0.2145, 0.055, 0.1652], ["O", 0.9315, 0.669, 0.0238], ["O", 0.2746, 0.4491, 0.9776], ["Al", 0.1215, 0.2505, 0.3879], ["O", 0.8103, 0.7178, 0.4865], ["O", 0.5167, 0.3763, 0.8407], ["Sm", 0.0123, 0.7659, 0.4613], ["O", 0.5741, 0.8635, 0.015], ["O", 0.7992, 0.1193, 0.702], ["O", 0.6227, 0.8984, 0.6159], ["Sm", 0.6383, 0.1953, 0.7771], ["O", 0.2082, 0.0431, 0.9363], ["O", 0.5344, 0.8786, 0.3938], ["Sm", 0.6838, 0.2953, 0.3006], ["O", 0.2208, 0.1388, 0.3461]]}, "structure_after_r2scan": {"lattice_angstrom": [[11.206, -0.192, 0.063], [-0.192, 11.995, 0.093], [0.063, 0.093, 11.881]], "sites_fractional": [["Al", 0.7802, 0.6454, 0.3461], ["O", 0.9929, 0.0559, 0.1776], ["O", 0.2707, 0.2404, 0.8314], ["Sm", 0.6188, 0.0416, 0.058], ["Sm", 0.9461, 0.8443, 0.138], ["Sm", 0.4811, 0.5308, 0.285], ["Sm", 0.0896, 0.5799, 0.9775], ["Sm", 0.5564, 0.3673, 0.609], ["O", 0.0507, 0.7256, 0.2803], ["O", 0.1783, 0.3594, 0.4289], ["O", 0.1367, 0.5499, 0.1514], ["Sm", 0.8511, 0.0527, 0.3198], ["O", 0.3993, 0.6891, 0.5265], ["Sm", 0.4627, 0.6781, 0.9885], ["O", 0.1609, 0.8755, 0.1221], ["Sm", 0.2392, 0.3879, 0.1426], ["Sm", 0.5408, 0.0335, 0.4951], ["O", 0.281, 0.5537, 0.3178], ["Sm", 0.919, 0.0462, 0.8572], ["Sm", 0.8996, 0.754, 0.846], ["O", 0.5389, 0.6968, 0.8073], ["O", 0.9423, 0.9368, 0.4521], ["Sm", 0.8124, 0.9637, 0.6092], ["O", 0.9818, 0.8915, 0.9519], ["Sm", 0.0668, 0.5579, 0.692], ["Sm", 0.2413, 0.7114, 0.1951], ["O", 0.7734, 0.1253, 0.9631], ["O", 0.5328, 0.0669, 0.8769], ["Sm", 0.7968, 0.5382, 0.0964], ["Sm", 0.5738, 0.883, 0.8165], ["Al", 0.1603, 0.1925, 0.9236], ["O", 0.7533, 0.9482, 0.1821], ["Sm", 0.6124, 0.8069, 0.2248], ["O", 0.6384, 0.4482, 0.1947], ["Sm", 0.9111, 0.3749, 0.8408], ["Sm", 0.3714, 0.098, 0.7565], ["O", 0.2577, 0.7038, 0.0001], ["Sm", 0.0621, 0.5078, 0.3275], ["O", 0.4036, 0.3239, 0.2135], ["O", 0.0884, 0.5895, 0.5043], ["Sm", 0.1863, 0.8668, 0.9245], ["O", 0.7829, 0.8906, 0.7918], ["O", 0.1649, 0.2333, 0.0652], ["O", 0.8672, 0.5754, 0.7707], ["O", 0.5052, 0.1742, 0.358], ["Sm", 0.2896, 0.7659, 0.6617], ["Sm", 0.5895, 0.7307, 0.5291], ["O", 0.4468, 0.6932, 0.1813], ["O", 0.0531, 0.3294, 0.245], ["O", 0.17, 0.8489, 0.5414], ["O", 0.3484, 0.3652, 0.6214], ["O", 0.3504, 0.8991, 0.7863], ["Sm", 0.8546, 0.2398, 0.5757], ["O", 0.6263, 0.5708, 0.9995], ["O", 0.6228, 0.646, 0.3577], ["Sm", 0.6588, 0.5322, 0.8095], ["Sm", 0.3415, 0.2498, 0.4586], ["O", 0.0019, 0.0162, 0.6784], ["O", 0.9483, 0.4313, 0.0312], ["O", 0.7279, 0.352, 0.4862], ["O", 0.7364, 0.0896, 0.4829], ["O", 0.8156, 0.2203, 0.2461], ["O", 0.1097, 0.4524, 0.8434], ["O", 0.4036, 0.0624, 0.1584], ["O", 0.8574, 0.5212, 0.346], ["O", 0.3183, 0.0859, 0.5669], ["Sm", 0.9433, 0.2403, 0.1019], ["O", 0.7305, 0.3795, 0.9416], ["Sm", 0.1187, 0.0287, 0.5276], ["Al", 0.4579, 0.185, 0.2145], ["O", 0.2655, 0.5767, 0.6945], ["Sm", 0.5475, 0.382, 0.0327], ["O", 0.5853, 0.2162, 0.1293], ["Sm", 0.2985, 0.5173, 0.5106], ["O", 0.9635, 0.3978, 0.6364], ["O", 0.7424, 0.3612, 0.7105], ["O", 0.4722, 0.4135, 0.4349], ["Sm", 0.317, 0.4213, 0.8043], ["O", 0.0929, 0.7285, 0.7967], ["O", 0.7933, 0.7125, 0.2143], ["Sm", 0.8167, 0.5074, 0.5585], ["O", 0.5343, 0.1783, 0.6548], ["O", 0.9911, 0.1758, 0.4477], ["O", 0.008, 0.2159, 0.8972], ["O", 0.6347, 0.5544, 0.6164], ["Sm", 0.199, 0.0582, 0.1539], ["O", 0.9234, 0.6777, 0.017], ["O", 0.3624, 0.4683, 0.0037], ["Al", 0.0954, 0.2496, 0.3624], ["O", 0.8178, 0.7, 0.4828], ["O", 0.5186, 0.3877, 0.8177], ["Sm", 0.0178, 0.7639, 0.4537], ["O", 0.5654, 0.8504, 0.0172], ["O", 0.7984, 0.1257, 0.7191], ["O", 0.6053, 0.9016, 0.6232], ["Sm", 0.6598, 0.2128, 0.8207], ["O", 0.1891, 0.0512, 0.9378], ["O", 0.5737, 0.8821, 0.3903], ["Sm", 0.6656, 0.3054, 0.3147], ["O", 0.2051, 0.148, 0.3396]]}, "run_times": ["r²SCAN and HSE06 on the channel's crystal in our DFT code (4 atoms): 11 s on 16 vCPUs (Intel Xeon).", "melt, quench and vibrations of the glass with PET-MAD, 6 runs (100 atoms): 1,375 to 1,920 s each on 4 vCPUs (AMD EPYC).", "r²SCAN relaxation of the glass in our DFT code, 6 runs (100 atoms): 152 to 867 s each on 16 vCPUs (AMD EPYC).", "levels of the glass in our DFT code, once with HSE06 and twice with dielectric-dependent PBE0, 6 runs (100 atoms): 236 to 836 s each on 16 vCPUs (AMD EPYC, Intel Xeon).", "melt and quench of the insulator on the channel with PET-MAD, 10 runs (277 atoms): 708 to 2,020 s each on 16 vCPUs (AMD EPYC, Intel Xeon).", "r²SCAN relaxation of the stack in our DFT code, 10 runs (367 atoms): 465 to 1,003 s each on 16 vCPUs (AMD EPYC, Intel Xeon)."]}